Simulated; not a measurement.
{"formula": "La3Ce2ThP6", "space_group": "C2/m", "property": "band gap", "method": {"name": "HSE06, without phonons or spin–orbit coupling", "program": "dft", "known_error": "In our tests HSE06 closed several narrow gaps, of up to 0.3 eV, and an optical one of 0.75 eV. A zero can also be false where the real crystal has a lower symmetry."}, "notes": ["The run keeps the crystal's symmetry, so it could miss a gap that needs orbitals or charges to order.", "The remaining notes are on the crystal's structure and ground state.", "r²SCAN leaves the 4f electron of trivalent Ce at the Fermi level, which can make an insulator a metal. A partly filled 4f shell has several states in r²SCAN, and a calculation can end in one that is up to 0.1 eV per atom above the lowest.", "r²SCAN+rVV10 can give a metal moments that are too large, or that the real one lacks, and can choose the wrong order."], "caution": "The crystal's structure or ground state is in some doubt; see the notes after the results.", "values": {"band_gap_eV": 0.0}, "structure": {"cell": {"a": 7.303, "b": 12.645, "c": 7.311, "beta": 109.45}, "sites": [["La", "2a", 0, 0, 0], ["La", "4g", 0, 0.3324, 0], ["Ce", "4h", 0, 0.1664, 0.5], ["Th", "2d", 0, 0.5, 0.5], ["P", "4i", 0.2508, 0, 0.7423], ["P", "8j", 0.2456, 0.3349, 0.7419]], "relaxed_in": "r²SCAN+rVV10", "starting_structure": "a calculated one from the Alexandria database"}, "ground_state": {"method": "r²SCAN+rVV10", "program": "dft", "energy_above_hull_meV_per_atom": 0, "band_gap_eV": 0.0, "band_gap_with_spin_orbit_eV": 0.0, "magnetic_order": "ferromagnetic", "kind_of_order_is_decided_in_this_method": false}, "notes_on_the_results": {"notes": ["Neither spin has a gap at the Fermi level in HSE06.", "The remaining notes are on the crystal's structure and ground state.", "The magnetic order is undecided, since the lowest states are too close to rank with confidence."]}, "run_times": {"this_property": ["HSE06 single point with band energies (12 atoms, 60 k-points, bands at 12 k-points, spin-polarised): 20 min on 16 vCPUs (Intel Xeon).", "HSE06 single point with band energies (12 atoms, 60 k-points, bands at 12 k-points, spin-polarised): 9.3 min on 32 vCPUs (Intel Xeon).", "PBEsol+U single point, 2 runs (12 atoms, 8 k-points, spin-polarised): 31 s to 3.3 min each on 4 vCPUs (Intel Xeon).", "PBEsol+U search for the lowest filling of the orbitals (12 atoms, 8 k-points, spin-polarised, light settings): 61 s on 4 vCPUs (Intel Xeon).", "Together these used 11 vCPU-hours."]}}